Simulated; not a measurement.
{"formula": "RbAgYBr6", "space_group": "C2", "property": "magnetic ground state among collinear orders", "method": {"name": "r²SCAN+rVV10", "program": "dft", "known_error": "On insulators without a U in our tests, it told rightly whether a magnet has a net moment or is an antiferromagnet in 124 of 135, missed measured ordered moments by 0.4 μB on average, and gave an order to 9 of 22 that really have none. Its competing phases and elements may have used any of our builds. Put on one zero, their energies agreed within 0.13 meV per atom in nine of ten, but about one magnetic run in fifty ended in another state."}, "notes": ["The moments are spins alone, and a site's is that within a sphere whose radius is about 0.4 of its atom's shortest bond.", "A label such as Br1 counts that element's sites, in the structure's order.", "Without a U, the gap in r²SCAN+rVV10 of a compound with moments on an open d shell can be several times too narrow."], "caution": "Some of these results are doubtful; see the notes after them.", "values": {"magnetic_order": "antiferromagnetic", "kind_of_order_is_decided_in_this_method": true, "net_moment_μB_per_formula_unit": 0.0, "site_moments_μB": {"Ag": [0.31, -0.31], "Br1": [0.12, -0.12], "Br3": [0.11, -0.11]}, "list_of_orders": [{"order": "the ground state's order (spins opposed in all of the Ag–Ag pairs at 6.98 Å and all at 7.28 Å)", "energy_meV_per_magnetic_atom": -2.1}, {"order": "spins opposed in all of the Ag–Ag pairs at 6.98 Å and none at 7.28 Å", "energy_meV_per_magnetic_atom": -1.9}, {"order": "spins opposed in half of the Ag–Ag pairs at 6.98 Å and all at 7.28 Å", "energy_meV_per_magnetic_atom": -1.8}, {"order": "spins opposed in half of the Ag–Ag pairs at 6.98 Å and none at 7.28 Å", "energy_meV_per_magnetic_atom": -1.5}, {"order": "parallel spins", "energy_meV_per_magnetic_atom": 0}]}, "structure": {"cell": {"a": 7.532, "b": 11.757, "c": 7.279, "beta": 95.47}, "sites": [["Rb", "2a", 0, 0, 0], ["Ag", "2b", 0, 0.3142, 0.5], ["Y", "2b", 0, 0.6616, 0.5], ["Br", "4c", 0.1154, 0.4744, 0.7286], ["Br", "4c", 0.1877, 0.7945, 0.7549], ["Br", "4c", 0.191, 0.1615, 0.6928]], "relaxed_in": "r²SCAN+rVV10", "starting_structure": "a calculated one from the Alexandria database"}, "ground_state": {"method": "r²SCAN+rVV10", "program": "dft", "energy_above_hull_meV_per_atom": 63}, "notes_on_the_results": {"notes": ["By their coarse meshes of k-points, the list's energies can be several meV off.", "Spins are opposed in all of the Ag–Ag pairs at 6.98 Å and in all at 7.28 Å. With its spins parallel, the net moment is 1.00 μB per formula unit, which counts the spin outside the spheres too.", "This is the lowest state found from seven collinear starts. The list's distances and energies, per Ag, are from rougher runs with fewer k-points, on the structure relaxed from parallel spins. With the full k-points, and relaxed only where that promised a gain, this state lies 2.1 meV per Ag below parallel spins. Relaxing this order promised next to no gain, so its structure is the one to which the parallel start relaxed. The list leaves out further states, from −0.9 up."]}}